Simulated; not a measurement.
{"formula": "Rb3Ce2ThSe6", "space_group": "C2/m", "property": "relaxed structure and formation energy", "method": {"name": "r²SCAN+rVV10", "program": "our DFT code", "known_error": "On compounds with a large volume per atom in our tests, it missed measured formation enthalpies by 0.06 eV per atom and volumes by 1.7% on average. Its competing phases and elements may have used any of our builds. Put on one zero, their energies agreed within 0.13 meV per atom in nine of ten, but about one magnetic run in fifty ended in another state."}, "notes": ["A learned potential took the relaxation's first steps, and DFT finished it. No distortion of lower symmetry was looked for, except any that an order of spins or orbitals brings, so the crystal may be unstable against one.", "The values with spin–orbit coupling rest on a further run, with no atom moved and the spins started along c. All the others leave it out. In our tests on ThN and ThTe, the coupling raised the formation energy by 0.01 eV per atom in our DFT code, but by 0.06 and 0.03 in VASP.", "The hull is built from a list of measured and predicted phases of these elements, in the same method. Most of those were relaxed by a learned potential and then loosely by DFT, which in a few left the potential's cell as it was.", "In our tests the cohesive energies of Th to Cm missed by up to 1 eV per atom.", "The states at the Fermi level are averaged over about 0.1 eV.", "A label such as Rb1 counts that element's sites, in the structure's order.", "The formation energy is relative to bcc Rb, fcc Ce, fcc Th and trigonal Se.", "Our list of phases has no other structure of this formula, so none was compared.", "r²SCAN leaves the 4f electron of trivalent Ce at the Fermi level, which can make an insulator a metal. A partly filled 4f shell has several states in r²SCAN, and a calculation can end in one that is up to 0.1 eV per atom above the lowest.", "Thorium has no stable isotope, so this crystal is radioactive.", "r²SCAN+rVV10 can give a metal moments that are too large, or that the real one lacks, and can choose the wrong order.", "The moment on Ce is the spin alone, without the orbital moment, which opposes the spin and is usually larger."], "caution": "Some of these results are doubtful; see the notes after them.", "structure": {"cell": {"a": 7.554, "b": 13.075, "c": 8.301, "beta": 107.65}, "sites": [["Rb", "2a", 0, 0, 0], ["Rb", "4g", 0, 0.3307, 0], ["Ce", "4h", 0, 0.1662, 0.5], ["Th", "2d", 0, 0.5, 0.5], ["Se", "4i", 0.2439, 0, 0.7063], ["Se", "8j", 0.2309, 0.3372, 0.7052]], "relaxed_in": "r²SCAN+rVV10", "before_relaxation": {"source": "a calculated one from the Alexandria database", "space_group": "C2/m", "cell": {"a": 7.581, "b": 13.129, "c": 8.432, "beta": 107.44}, "sites": [["Rb", "2a", 0, 0, 0], ["Rb", "4g", 0, 0.332, 0], ["Ce", "4h", 0, 0.1666, 0.5], ["Th", "2d", 0, 0.5, 0.5], ["Se", "4i", 0.2411, 0, 0.7024], ["Se", "8j", 0.2306, 0.3367, 0.7021]]}}, "values": {"formation_energy_eV_per_atom": -1.935, "energy_above_hull_meV_per_atom": 16, "cohesive_energy_eV_per_atom": 4.75, "band_gap_eV": 0.0, "states_at_fermi_level_per_eV_per_atom": 0.69, "unenhanced_sommerfeld_coefficient_mJ_per_K2_per_mol_of_atoms": 1.63, "density_g_per_cm3": 5.28, "volume_Å3_per_atom": 32.55, "magnetic_order": "antiferromagnetic", "kind_of_order_is_decided_in_this_method": false, "net_moment_μB_per_formula_unit": 0.0, "formation_energy_with_spin_orbit_eV_per_atom": -1.933, "band_gap_with_spin_orbit_eV": 0.0, "states_at_fermi_level_with_spin_orbit_per_eV_per_atom": 0.71, "dimensions_of_bonding": 3, "is_polar": false, "nearest_neighbours_Å": {"Th–Se": 2.94, "Ce–Se": 3.02, "Rb–Se": 3.41}, "neighbours": {"Rb1": "6 Se (4 at 3.41 and 2 at 3.47 Å) [RbSe₆ octahedron, angles 77 to 103°]", "Rb2": "6 Se (2 at 3.41, 2 at 3.42 and 2 at 3.45 Å) [RbSe₆ octahedron, angles 77 to 102°]", "Ce": "6 Se at 3.02 Å [CeSe₆ octahedron, angles 85 to 94°]", "Th": "6 Se (4 at 2.94 and 2 at 2.95 Å) [ThSe₆ octahedron]", "Se1": "1 Th at 2.95 Å, 2 Ce at 3.02 Å and 3 Rb (2 at 3.42 and 1 at 3.47 Å)", "Se2": "1 Th at 2.94 Å, 2 Ce at 3.02 Å and 3 Rb (2 at 3.41 and 1 at 3.45 Å)"}, "lowest_mixture_of_other_formulas": [{"formula": "RbCeSe2", "space_group": "R-3m", "share_of_atoms": 0.667, "formation_energy_eV_per_atom": -2.017, "structure_is_from": "the Materials Project"}, {"formula": "Rb2ThSe3", "space_group": "C2/m", "share_of_atoms": 0.167, "formation_energy_eV_per_atom": -1.828, "structure_is_from": "Alexandria"}, {"formula": "RbTh2Se3", "space_group": "P6_3/mmc", "share_of_atoms": 0.167, "formation_energy_eV_per_atom": -1.811, "structure_is_by_analogy": true}], "energy_above_that_mixture_meV_per_atom": 16}, "notes_on_the_results": {"notes": ["Through its 6 Se, Ce shares edges with 3 Ce and 3 Th. Through its 6 Se, Th shares edges with 6 Ce. That count leaves out Rb.", "The magnetic order is undecided, since the lowest states are too close to rank with confidence.", "Its Fermi level lies about 0.3 eV above a gap of about 0.5 eV, with 2 electrons between them for every 24 atoms."]}, "run_times": {"relaxation_and_ground_state": ["The learned potential PET-MAD, first guess at the structure, which DFT may not use (12 atoms): 9 s on 4 vCPUs (AMD EPYC).", "Our DFT code, r²SCAN+rVV10 single point (12 atoms, 3×3×3 k-mesh, spin-polarised): 3.2 min on 4 vCPUs (Intel Xeon).", "Our DFT code, r²SCAN+rVV10 single point, 17 runs (spin-polarised): from 56 s (12 atoms, 96 k-points, light settings) to 7.0 min (24 atoms, 147 k-points) on 16 vCPUs (Intel Xeon), summing to 39 min.", "Our DFT code, r²SCAN+rVV10 relaxation (12 atoms, 100 k-points, spin-polarised, 5 steps): 4.1 min on 16 vCPUs (Intel Xeon).", "Our DFT code, r²SCAN+rVV10 single point, 5 runs (light settings): from 10 s (12 atoms, 100 k-points) to 2.7 min (24 atoms, 64 k-points, spin-polarised) on 16 vCPUs (Intel Xeon), summing to 8.7 min.", "Our DFT code, r²SCAN+rVV10 single point with band energies (24 atoms, 147 k-points, bands at 100 k-points, spin-polarised): 11 min on 16 vCPUs (Intel Xeon).", "Our DFT code, r²SCAN+rVV10 single point with density of states (24 atoms, 30 k-points, 240-point k-mesh for the density of states, spin-polarised): 7.1 min on 16 vCPUs (Intel Xeon).", "Our DFT code, r²SCAN+rVV10+SOC single point with density of states (24 atoms, 30 k-points, 240-point k-mesh for the density of states): 59 min on 16 vCPUs (Intel Xeon).", "Together these used 35 vCPU-hours."]}}